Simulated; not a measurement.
{"formula": "CdSnP2", "space_group": "I-42d", "property": "an insulator's quasiparticle gap, as photoemission measures it", "method": {"name": "G₀W₀, starting from the crystal as relaxed in r²SCAN+rVV10", "program": "dft", "settings": {"start": "HSE06"}, "as_run": ["G₀W₀ from HSE06, by the DFT code, on the structure that r²SCAN+rVV10 relaxed in the DFT code, with the screening's full dependence on frequency and without spin–orbit coupling or phonons."], "by_quantity": ["band gap, least direct gap: G₀W₀ from HSE06"], "in_general": "One step of many-body perturbation theory corrects a starting functional's band edges for screened exchange and correlation. Excitons, phonons and spin–orbit coupling, which usually lower absorption edges, are left out. Started from r²SCAN it averaged 0.1 eV above 24 simple solids' measured gaps, and started from HSE06 0.3, scattering by 0.2. From r²SCAN, shallow filled d levels left gaps too narrow, by 1.4 eV in CuCl and 0.5 in ZnO, probably partly because our basis is incomplete. The DFT code calculates the quasiparticle levels. Our own scripts extrapolate them in plane waves and k-points, interpolate the corrections onto the crystal's denser bands, and for heavy atoms may estimate spin–orbit coupling from its effect in r²SCAN."}, "notes": ["G₀W₀ from HSE06, by the DFT code, on the structure that r²SCAN+rVV10 relaxed in the DFT code, with the screening's full dependence on frequency and without spin–orbit coupling or phonons."], "structure": {"cell": {"a": 5.911, "c": 11.551}, "sites": [["Cd", "4a", 0, 0, 0], ["Sn", "4b", 0, 0, 0.5], ["P", "8d", 0.2571, 0.25, 0.125]], "relaxed_in": "r²SCAN+rVV10", "starting_structure": "a calculated one from the Materials Project"}, "values": {"band_gap_by_G₀W₀_from_HSE06_in_eV": 1.33, "least_direct_gap_by_G₀W₀_from_HSE06_in_eV": 1.33, "excess_of_the_least_direct_gap_over_the_band_gap_by_G₀W₀_from_HSE06_in_eV": 0}, "notes_on_the_results": {"notes": ["Band gap by G₀W₀: 1.33 eV, direct, at Γ.", "In HSE06, G₀W₀'s two edge states lie 1.20 eV apart. With bare exact exchange in place of HSE06's exchange and correlation they would lie 6.0 eV apart, so screening takes back 4.6 eV. The quasiparticles' weights Z are 0.77 at the top and 0.79 at the bottom.", "Convergence: 75 k-points, with the screening and the empty bands cut off at 100 eV, give an unconverged 1.33 eV. Extrapolating the mesh, from 32 and 75 points, changes that by +0.02 eV. Extrapolating the basis, by runs with harder PAW files and cutoffs of up to 260 eV on a coarser mesh, from r²SCAN, and by a remainder that is fitted to higher cutoffs in small cells, changes it by −0.03 eV. The numerical error is about ±0.06 eV, mostly from the basis.", "Spin–orbit coupling changes r²SCAN's gap by under 0.02 eV."], "on_the_method": {"caveats": ["The numerical error is about ±0.06 eV, mostly from the basis."], "uncertainty_of_the_calculation": {"band gap": "0.06 eV"}}}, "run_times": {"this_calculation": ["G₀W₀@HSE06 quasiparticle energies with their ground state (8 atoms, 32 k-points, 502 bands, 100 eV screening cutoff): 11 min on 4 vCPUs (AMD EPYC).", "G₀W₀@HSE06 quasiparticle energies with their ground state (8 atoms, 75 k-points, 502 bands, 100 eV screening cutoff): 9.4 min on 16 vCPUs (AMD EPYC).", "G₀W₀@r²SCAN quasiparticle energies with their ground state, 4 runs (8 atoms, 4 k-points): from 39 s (502 bands, 100 eV screening cutoff) to 66 min (1,973 bands, 260 eV screening cutoff) on 4 vCPUs, summing to 71 min.", "r²SCAN+rVV10 single point with band energies (8 atoms, 147 k-points, bands at 11 k-points): 18 s on 4 vCPUs (AMD EPYC).", "r²SCAN single point, 2 runs (8 atoms): 5 s (75 k-points) and 7 s (200 k-points) on 4 vCPUs (AMD EPYC).", "r²SCAN single point with band energies, 2 runs (8 atoms, 147 k-points): 8 s (bands at 3 k-points) and 15 s (bands at 70 k-points) on 4 vCPUs (AMD EPYC).", "r²SCAN+SOC single point with band energies (8 atoms, 75 k-points, with a search for the band edges over many further k-points): 24 s on 16 vCPUs (AMD EPYC).", "Together these used 8.1 vCPU-hours."]}}